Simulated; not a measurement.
{"material": "monolayer TiS₃ on Td-MoTe₂", "family": "contacts to monolayer semiconductors", "design": {"channel": "TiS3", "contact": "Td-MoTe2", "face": null}, "system": "monolayer TiS₃ on Td-MoTe₂", "channel": "TiS₃", "contact": "Td-MoTe₂", "contact_structure": "Td, of 1T′ sheets", "contact_face": "(001)", "method": "One unstrained sheet on a slab of the contact, relaxed in r²SCAN+rVV10 by our DFT code, with 0.1 eV of Gaussian smearing, from a structure that the learned potential PET-MAD had chosen and relaxed. The free sheet's HSE06 band edges, with spin–orbit shifts from r²SCAN in VASP, are placed by the electrostatic potential at the sheet's innermost atoms. The values are the cells' weighted mean.", "check_against_measurements": {"summary": "Against published spectra of 18 monolayers on clean conductors (such as those of Bruix et al.), hole barriers were 0.20 eV off (root mean square, and 0.64 at worst), and the change from one channel to another 0.13 eV off, while three monolayer transistors' electron barriers (Xing et al. and Liu et al.) were 0.16 to 0.63 eV under the calculated ones. The change from one contact to another is much less sure: in those spectra it was 0.23 eV off, no better than predicting no change (0.20), and in devices, mostly of thicker flakes that were calculated as one sheet, it was 0.34 eV off against 0.42, a gain that rests on one laboratory's series, with only 5 of 14 large calculated changes measured at half their size or more. One more measured contact gave no result, as its relaxation didn't settle. A later comparison, with one spectrum each of MoSSe, WSSe, PtTe₂, phosphorene, arsenene and PbI₂ (such as that of Sakano et al.), was worse: their hole barriers were 0.38 eV off (0.73 for phosphorene), and a change of channel 0.41 eV, against 0.73 for predicting none. Beyond those, only the dichalcogenides of Mo and W, PtSe₂, InSe and GaSe were compared. The other properties, the metallic compounds and most of the other contacts weren't.", "properties": {"electron barrier": {"bar": "missed, with an error of 0.23 eV in a change of contact in spectra, against 0.20 for predicting no change, though it met the bar in devices and, over all the spectra, for a change of channel", "least_change_taken_as_resolved": "0.45 eV"}, "hole barrier": {"bar": "missed, with an error of 0.23 eV in a change of contact in spectra, against 0.20 for predicting no change, though it met the bar in devices and, over all the spectra, for a change of channel", "least_change_taken_as_resolved": "0.45 eV"}}, "failed": {"a barrier's change between two contacts, against spectra": "an error in a change of 0.23 eV, against a bar of 0.40 and 0.20 for predicting no change, though it beat that against devices"}}, "limits": "This is an ideal, clean and static contact to an undoped sheet, unlike a metal that is evaporated straight onto one. The free sheet's edges are moved rigidly, which leaves out the contact's screening of the gap and the mixing of their states. Barriers read from transistors can be far lower. Only pure Fe, Co and Ni have spin, and no charge density wave is looked for, though a contact's free top layer can relax into one. The sheet can shift one thin slab's work function by up to about 0.3 eV.", "definitions": "The electron barrier is the sheet's conduction edge less the Fermi level, and the hole barrier the Fermi level less its valence edge. The spacing is between the two facing planes of atoms. The work of separation parts the two without letting either relax.", "free_sheet": {"structure": "ZrSe₃ type", "lattice_A": [3.401, 5.006], "ionisation_energy_eV": 5.817, "electron_affinity_eV": 4.702}, "values": {"electron_barrier_eV": 0.319, "hole_barrier_eV": 0.796, "work_function_of_slab_underside_eV": 4.589, "vacuum_level_change_on_adding_sheet_eV": 0.448, "rigid_work_of_separation_J_per_m2": 0.327, "spacing_between_outer_planes_A": 3.259}, "cells": [{"contact_thickness": "2 layers", "contact_strains": [-0.0102, -0.0261], "area_A2": 85.13, "weight": 1, "values": {"electron_barrier_eV": 0.319, "hole_barrier_eV": 0.796, "work_function_of_slab_underside_eV": 4.589, "vacuum_level_change_on_adding_sheet_eV": 0.448, "rigid_work_of_separation_J_per_m2": 0.327, "spacing_between_outer_planes_A": 3.259}, "largest_force_eV_per_A": 0.037, "structure_from_learned_potential": {"cell_A": [[3.401, 0.0, 0.0], [0.0, 25.03, 0.0], [0.0, 0.0, 34.683]], "symbols": ["Ti", "Ti", "S", "S", "S", "S", "S", "S", "Ti", "Ti", "S", "S", "S", "S", "S", "S", "Ti", "Ti", "S", "S", "S", "S", "S", "S", "Ti", "Ti", "S", "S", "S", "S", "S", "S", "Ti", "Ti", "S", "S", "S", "S", "S", "S", "Te", "Te", "Te", "Te", "Te", "Te", "Te", "Te", "Mo", "Mo", "Mo", "Mo", "Mo", "Mo", "Mo", "Mo", "Te", "Te", "Te", "Te", "Te", "Te", "Te", "Te", "Te", "Te", "Te", "Te", "Te", "Te", "Te", "Te", "Mo", "Mo", "Mo", "Mo", "Mo", "Mo", "Mo", "Mo", "Te", "Te", "Te", "Te", "Te", "Te", "Te", "Te"], "positions_A": [[1.723, 6.736, 26.143], [3.42, 9.236, 23.459], [1.728, 8.217, 21.948], [3.421, 7.752, 27.641], [1.712, 10.255, 21.955], [3.422, 10.707, 27.638], [1.722, 9.233, 25.22], [3.424, 6.732, 24.374], [1.721, 11.731, 26.142], [3.414, 14.251, 23.494], [1.72, 13.236, 21.99], [3.418, 12.738, 27.646], [1.706, 15.273, 21.992], [3.414, 15.715, 27.676], [1.716, 14.24, 25.254], [3.421, 11.739, 24.374], [1.714, 16.739, 26.18], [3.41, 19.251, 23.516], [1.717, 18.222, 22.024], [3.411, 17.748, 27.683], [1.7, 20.259, 21.996], [3.413, 20.73, 27.681], [1.712, 19.247, 25.277], [3.414, 16.747, 24.413], [1.712, 21.749, 26.182], [3.413, 24.252, 23.511], [1.722, 23.239, 21.991], [3.408, 22.762, 27.682], [1.702, 25.276, 22.019], [3.42, 25.742, 27.676], [1.715, 24.25, 25.272], [3.413, 21.75, 24.412], [1.718, 26.757, 26.175], [3.419, 29.253, 23.494], [1.73, 28.232, 21.984], [3.415, 27.774, 27.674], [1.708, 30.269, 21.998], [3.426, 30.75, 27.644], [1.721, 29.257, 25.253], [3.419, 26.753, 24.408], [0.0, 18.599, 18.629], [0.001, 12.328, 18.676], [-0.001, 6.079, 18.677], [-0.002, -0.2, 18.632], [1.695, 15.479, 18.074], [1.694, 9.211, 18.08], [1.693, 2.944, 18.071], [1.694, 21.723, 18.041], [1.7, 17.922, 16.643], [1.7, 11.665, 16.682], [1.699, 5.408, 16.682], [1.698, 24.176, 16.637], [-0.001, 20.171, 16.427], [-0.0, 13.915, 16.473], [-0.001, 7.657, 16.473], [-0.002, 1.4, 16.449], [-0.002, 16.352, 15.052], [-0.001, 10.106, 15.079], [-0.003, 3.858, 15.071], [-0.003, 22.621, 15.03], [1.698, 19.497, 14.444], [1.699, 13.243, 14.489], [1.698, 6.99, 14.488], [1.697, 0.746, 14.458], [1.7, 16.958, 11.16], [1.7, 10.7, 11.16], [1.7, 4.443, 11.16], [1.7, 23.216, 11.16], [0.0, 20.056, 10.591], [0.0, 13.799, 10.591], [0.0, 7.541, 10.591], [0.0, 1.284, 10.591], [0.0, 17.598, 9.17], [0.0, 11.341, 9.17], [0.0, 5.083, 9.17], [0.0, 23.856, 9.17], [1.7, 15.347, 8.985], [1.7, 9.09, 8.985], [1.7, 2.832, 8.985], [1.7, 21.604, 8.985], [1.7, 19.148, 7.549], [1.7, 12.891, 7.549], [1.7, 6.633, 7.549], [1.7, 0.376, 7.549], [0.0, 15.978, 7.0], [0.0, 9.721, 7.0], [0.0, 3.463, 7.0], [0.0, 22.236, 7.0]]}, "structure_after_dft": {"cell_A": [[3.401, 0.0, 0.0], [0.0, 25.03, 0.0], [0.0, 0.0, 34.683]], "symbols": ["Ti", "Ti", "S", "S", "S", "S", "S", "S", "Ti", "Ti", "S", "S", "S", "S", "S", "S", "Ti", "Ti", "S", "S", "S", "S", "S", "S", "Ti", "Ti", "S", "S", "S", "S", "S", "S", "Ti", "Ti", "S", "S", "S", "S", "S", "S", "Te", "Te", "Te", "Te", "Te", "Te", "Te", "Te", "Mo", "Mo", "Mo", "Mo", "Mo", "Mo", "Mo", "Mo", "Te", "Te", "Te", "Te", "Te", "Te", "Te", "Te", "Te", "Te", "Te", "Te", "Te", "Te", "Te", "Te", "Mo", "Mo", "Mo", "Mo", "Mo", "Mo", "Mo", "Mo", "Te", "Te", "Te", "Te", "Te", "Te", "Te", "Te"], "positions_A": [[1.714, 6.736, 26.024], [3.415, 9.235, 23.347], [1.712, 8.214, 21.843], [3.416, 7.758, 27.522], [1.716, 10.251, 21.835], [3.415, 10.713, 27.517], [1.714, 9.235, 25.115], [3.415, 6.731, 24.253], [1.715, 11.734, 26.018], [3.415, 14.249, 23.377], [1.711, 13.233, 21.876], [3.416, 12.748, 27.521], [1.719, 15.27, 21.874], [3.416, 15.721, 27.546], [1.715, 14.242, 25.143], [3.415, 11.738, 24.247], [1.715, 16.742, 26.048], [3.415, 19.252, 23.389], [1.711, 18.222, 21.906], [3.416, 17.757, 27.55], [1.718, 20.259, 21.865], [3.415, 20.731, 27.548], [1.714, 19.25, 25.156], [3.415, 16.747, 24.278], [1.715, 21.748, 26.047], [3.414, 24.247, 23.391], [1.712, 23.242, 21.864], [3.416, 22.766, 27.547], [1.715, 25.28, 21.908], [3.414, 25.74, 27.556], [1.714, 24.249, 25.158], [3.415, 21.75, 24.273], [1.714, 26.755, 26.053], [3.414, 29.248, 23.384], [1.712, 28.227, 21.88], [3.416, 27.776, 27.551], [1.714, 30.265, 21.885], [3.414, 30.752, 27.526], [1.714, 29.257, 25.15], [3.415, 26.751, 24.283], [0.003, 18.596, 18.61], [0.003, 12.325, 18.62], [0.004, 6.086, 18.616], [0.004, -0.185, 18.61], [1.703, 15.522, 18.049], [1.703, 9.265, 18.04], [1.703, 3.008, 18.045], [1.703, 21.779, 18.043], [1.703, 17.954, 16.63], [1.704, 11.697, 16.634], [1.704, 5.443, 16.634], [1.704, 24.212, 16.629], [0.002, 20.224, 16.448], [0.002, 13.963, 16.46], [0.003, 7.709, 16.45], [0.003, 1.452, 16.453], [0.003, 16.394, 15.05], [0.003, 10.142, 15.047], [0.004, 3.884, 15.051], [0.003, 22.654, 15.045], [1.703, 19.587, 14.466], [1.703, 13.334, 14.474], [1.704, 7.074, 14.467], [1.704, 0.82, 14.469], [1.7, 16.958, 11.374], [1.7, 10.7, 11.374], [1.7, 4.443, 11.374], [1.7, 23.216, 11.374], [0.0, 20.056, 10.786], [0.0, 13.799, 10.786], [0.0, 7.541, 10.786], [0.0, 1.284, 10.786], [0.0, 17.598, 9.391], [0.0, 11.341, 9.391], [0.0, 5.083, 9.391], [0.0, 23.856, 9.391], [1.7, 15.347, 9.2], [1.7, 9.09, 9.2], [1.7, 2.832, 9.2], [1.7, 21.604, 9.2], [1.7, 19.148, 7.796], [1.7, 12.891, 7.796], [1.7, 6.633, 7.796], [1.7, 0.376, 7.796], [0.0, 15.978, 7.222], [0.0, 9.721, 7.222], [0.0, 3.463, 7.222], [0.0, 22.236, 7.222]]}}], "notes_on_the_results": {"notes": ["in the slab's own method the sheet's conduction edge lies at −0.05 eV from the Fermi level, so with 0.1 eV of smearing electrons enter that band and hold the Fermi level there; the electron barrier uses HSE06's edge with its spin–orbit shift, which lies at +0.37 eV from that one"]}, "run_times": ["starting structure from the learned potential PET-MAD (88 atoms): 72 s on 16 vCPUs (AMD EPYC).", "r²SCAN+rVV10 relaxation in our DFT code (88 atoms): 2,269 s on 16 vCPUs (Intel Xeon).", "r²SCAN+rVV10 single point in our DFT code (88 atoms): 105 s on 60 vCPUs (AMD EPYC).", "r²SCAN+rVV10 single points on the whole and its two parts in our DFT code (88 atoms): 259 s on 16 vCPUs (AMD EPYC)."]}